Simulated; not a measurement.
{"formula": "MoO3", "space_group": "Pnma", "property": "thermal expansion", "method": {"name": "the quasi-harmonic approximation to first order (Grüneisen's relation), by finite displacements in r²SCAN+rVV10", "program": "The DFT code for the forces and stresses, with our own scripts for the phonons and their sums", "known_error": "In our test of r²SCAN+rVV10 on four simple layered crystals, none of them a halide, a metal or a magnet, the mean coefficient was up to 15% from the measured one, and an axis's up to a third."}, "notes": ["The phonons are frozen waves at the 9 distinct wavevectors of a superlattice 13.8 Å across, in supercells of up to 64 atoms, with the crystal pulled and pushed by up to 0.8%. The modes that bend and part the layers lie in a small part of the zone, so our own scripts interpolate the force constants to a dense mesh, leaving out the long-range field of any polar mode.", "The modes and the stiffness are kept as at 0 K, so above 300 K a real crystal's coefficient usually rises further than these do.", "The listed modes are at the volume of 0 K, and their Grüneisen parameters are for pressure from all sides. A single mode's is less sure than a group's, above all at a low frequency.", "Left out are defects, melting and other changes of phase, and any anharmonicity beyond the modes' shift with strain.", "A mean coefficient is over the directions, and at one temperature unless a range is named. The bulk moduli are Reuss's bound. Those at 0 and 300 K are the static lattice's at those temperatures' volumes, so they have only the softening that comes from swelling. The modes are grouped by frequency, and their Grüneisen parameters are weighted by heat capacity. Those, the thermal pressures and any compliances are at the volume of 0 K with zero-point motion, and the mean coefficient is the thermal pressure over three times the modulus there.", "Wavevectors q are in the reciprocal axes of the conventional cell.", "The remaining notes are on the crystal's structure and ground state.", "A real form can lie above another if it is made at high pressure or temperature. DFT can also misrank two forms, as r²SCAN puts rutile above anatase, and hcp Co above bcc.", "The gap in r²SCAN+rVV10 is typically 20 to 30% too narrow, by our tests."], "caution": "Some of these results are doubtful; see the notes after them.", "values": {"mean_linear_expansion_at_300_K_1e-6_per_K": 15.9, "expansion_by_axis_at_300_K_1e-6_per_K": {"a": 46, "b": -1.3, "c": 3.0}, "thermal_pressure_by_axis_at_300_K_MPa_per_K": {"a": 1.8, "b": 1.5, "c": 1.5}, "compliances_at_0_K_per_TPa": null, "mean_linear_expansion_by_temperature_1e-6_per_K": {"100 K": 10.8, "200 K": 14.7, "300 K": 15.9, "400 K": 16.4, "500 K": null, "700 K": null, "1000 K": null, "1300 K": null}, "mean_linear_expansion_from_300_to_1000_K_1e-6_per_K": null, "fully_quasi_harmonic_expansion_at_300_K_1e-6_per_K": null, "mean_gruneisen_parameter_at_300_K": 0.75, "mean_frequency_by_third_of_the_modes_cm-1": {"lowest": 150, "middle": 328, "highest": 759}, "gruneisen_parameter_by_third_of_the_modes": {"lowest": 1.4, "middle": 0.3, "highest": 0.1}, "part_of_mean_expansion_by_third_of_the_modes_1e-6_per_K": {"lowest": 13.2, "middle": 2.2, "highest": 0.4}, "thermal_pressure_at_300_K_MPa_per_K": 1.8, "zero_point_swelling_percent_of_volume": 0.66, "volume_at_300_K_Å3_per_atom": 12.57, "density_at_300_K_g_per_cm3": 4.75, "static_bulk_modulus_GPa": 41, "bulk_modulus_at_0_K_GPa": null, "bulk_modulus_at_300_K_GPa": null, "heat_capacity_at_constant_pressure_at_300_K_J_per_K_mol_atoms": 18.2, "specific_heat_at_300_K_J_per_g_K": 0.506, "calculated_wavevectors": [{"at": "Γ", "modes_as_cm-1_and_gruneisen_parameter": [[48, 8.7], [53, 3.6], [58, 3.1], [78, 0.8], [97, 1.4], [107, 0.5], [124, 0.9], [145, 1.4], [150, 2.1], [191, 0.87], [204, 0.52], [221, 0.13], [225, 0.54], [235, 0.19], [248, 0.9], [250, -0.6], [258, 1.04], [270, -0.24], [271, 0.99], [285, 1.07], [291, 0.87], [334, -0.09], [336, -0.2], [338, 0.1], [345, 0.06], [354, -0.02], [360, 0.0], [364, 0.28], [372, 0.4], [426, -0.06], [464, 0.07], [466, 0.15], [484, 0.24], [529, 0.2], [529, 0.21], [638, 0.26], [639, 0.27], [779, 0.05], [783, 0.01], [786, 0.03], [786, 0.03], [1003, 0.02], [1048, -0.02], [1051, -0.01], [1058, 0.06]]}, {"at": "q = (0, 0, 1/4)", "modes_as_cm-1_and_gruneisen_parameter": [[55, 6.0], [62, 1.1], [63, 0.7], [82, 1.4], [112, 0.7], [125, 0.8], [126, 1.1], [133, 1.9], [135, 1.3], [151, 0.8], [158, 1.6], [173, 1.56], [208, 0.67], [216, 0.61], [219, 0.44], [222, 1.21], [235, 0.63], [244, 1.05], [252, 1.01], [259, 1.25], [277, -0.12], [286, 0.5], [298, 0.08], [302, 0.37], [317, 0.2], [318, 0.13], [339, 0.06], [345, 0.03], [380, -0.06], [383, -0.05], [390, 0.24], [392, 0.2], [444, -0.02], [460, 0.07], [466, 0.1], [481, 0.16], [515, 0.2], [516, 0.22], [630, 0.27], [630, 0.27], [891, 0.03], [905, -0.03], [918, 0.09], [981, 0.13], [1011, 0.02], [1038, -0.01], [1046, 0.0], [1050, 0.07]]}, {"at": "q = (0, 0, 1/2)", "modes_as_cm-1_and_gruneisen_parameter": [[84, 1.0], [84, 1.0], [98, 1.1], [98, 1.1], [119, 0.7], [119, 0.7], [138, 2.1], [138, 2.1], [145, 2.5], [145, 2.5], [155, 1.8], [155, 1.8], [240, 0.79], [240, 0.79], [241, 0.88], [241, 0.88], [242, 0.86], [242, 0.86], [269, 0.74], [269, 0.74], [306, 0.23], [306, 0.23], [315, 0.19], [315, 0.19], [327, 0.26], [327, 0.26], [338, 0.07], [338, 0.07], [401, 0.02], [401, 0.02], [407, 0.07], [407, 0.07], [459, 0.08], [459, 0.08], [467, 0.13], [467, 0.13], [499, 0.22], [499, 0.22], [621, 0.27], [621, 0.27], [958, 0.06], [958, 0.06], [962, 0.08], [962, 0.08], [1023, 0.01], [1023, 0.01], [1045, 0.05], [1045, 0.05]]}, {"at": "q = (0, 1/4, 0)", "modes_as_cm-1_and_gruneisen_parameter": [[57, 3.5], [79, 1.3], [81, 0.4], [98, 1.1], [102, 1.1], [105, 0.8], [118, 2.1], [125, 0.9], [156, 1.2], [166, 1.5], [186, 1.72], [193, 1.8], [227, 0.75], [234, 0.66], [239, 0.12], [239, 0.81], [249, 0.09], [252, 0.9], [267, 1.02], [278, 0.86], [298, 0.15], [299, 0.24], [327, -0.14], [333, 0.13], [350, -0.18], [354, 0.05], [356, 0.06], [362, 0.22], [374, -0.01], [377, 0.07], [378, 0.17], [379, -0.03], [385, 0.15], [391, 0.09], [449, 0.09], [452, 0.15], [729, -0.09], [739, 0.1], [757, 0.12], [779, 0.04], [779, 0.02], [781, 0.04], [801, 0.1], [831, 0.16], [1007, 0.02], [1033, 0.07], [1036, 0.0], [1038, -0.01]]}, {"at": "q = (0, 1/4, 1/4)", "modes_as_cm-1_and_gruneisen_parameter": [[84, 2.4], [93, 1.7], [109, 1.2], [111, 1.1], [112, 1.8], [127, 1.4], [137, 1.4], [155, 1.4], [173, 1.17], [176, 1.56], [176, 0.85], [184, 1.44], [194, 1.61], [212, 0.65], [214, 1.29], [227, 1.03], [247, 0.4], [249, 0.8], [253, 0.7], [253, 0.56], [300, 0.07], [304, 0.11], [307, -0.16], [314, 0.06], [338, 0.16], [344, 0.26], [365, -0.09], [375, 0.22], [375, -0.02], [387, 0.31], [397, 0.1], [398, 0.14], [412, 0.11], [416, 0.12], [451, 0.11], [451, 0.12], [643, 0.06], [656, 0.08], [694, 0.14], [702, 0.14], [899, 0.05], [909, 0.02], [922, 0.12], [949, 0.13], [1014, 0.03], [1030, 0.0], [1036, 0.07], [1038, 0.01]]}, {"at": "q = (0, 1/4, 1/2)", "modes_as_cm-1_and_gruneisen_parameter": [[110, 1.7], [110, 1.7], [116, 1.4], [116, 1.4], [125, 2.4], [125, 2.4], [133, 1.7], [133, 1.7], [176, 0.67], [176, 0.67], [187, 1.38], [187, 1.38], [199, 1.14], [199, 1.14], [211, 1.44], [211, 1.44], [256, 0.75], [256, 0.75], [275, 0.51], [275, 0.51], [299, -0.1], [299, -0.1], [306, 0.08], [306, 0.08], [332, 0.41], [332, 0.41], [387, 0.09], [387, 0.09], [397, 0.08], [397, 0.08], [401, 0.22], [401, 0.22], [425, 0.16], [425, 0.16], [446, 0.12], [446, 0.12], [624, 0.08], [624, 0.08], [683, 0.15], [683, 0.15], [958, 0.08], [958, 0.08], [960, 0.1], [960, 0.1], [1024, 0.02], [1024, 0.02], [1039, 0.05], [1039, 0.05]]}, {"at": "q = (0, 1/2, 0)", "modes_as_cm-1_and_gruneisen_parameter": [[113, 0.8], [113, 0.8], [117, 1.2], [117, 1.2], [133, 0.5], [133, 0.5], [133, 0.9], [133, 0.9], [166, 2.6], [166, 2.6], [168, 2.6], [168, 2.6], [259, 0.38], [259, 0.38], [263, 0.64], [263, 0.64], [265, 0.5], [265, 0.5], [267, 0.54], [267, 0.54], [328, 0.05], [328, 0.05], [329, 0.14], [329, 0.14], [360, -0.01], [360, -0.01], [361, 0.06], [361, 0.06], [386, 0.14], [386, 0.14], [387, 0.12], [387, 0.12], [427, 0.04], [427, 0.04], [429, 0.05], [429, 0.05], [772, 0.06], [772, 0.06], [772, 0.06], [772, 0.06], [800, 0.1], [800, 0.1], [803, 0.12], [803, 0.12], [1020, 0.01], [1020, 0.01], [1021, 0.02], [1021, 0.02]]}, {"at": "q = (0, 1/2, 1/4)", "modes_as_cm-1_and_gruneisen_parameter": [[118, 2.0], [118, 2.0], [124, 1.7], [124, 1.7], [128, 1.4], [128, 1.4], [147, 1.0], [147, 1.0], [164, 1.5], [164, 1.5], [186, 0.52], [186, 0.52], [187, 1.78], [187, 1.78], [195, 0.81], [195, 0.81], [239, 0.63], [239, 0.63], [249, 0.86], [249, 0.86], [346, 0.02], [346, 0.02], [356, 0.15], [356, 0.15], [370, 0.02], [370, 0.02], [380, 0.2], [380, 0.2], [392, 0.11], [392, 0.11], [398, 0.24], [398, 0.24], [433, 0.07], [433, 0.07], [435, 0.11], [435, 0.11], [706, 0.11], [706, 0.11], [706, 0.11], [706, 0.11], [914, 0.1], [914, 0.1], [915, 0.11], [915, 0.11], [1023, 0.02], [1023, 0.02], [1024, 0.03], [1024, 0.03]]}, {"at": "q = (0, 1/2, 1/2)", "modes_as_cm-1_and_gruneisen_parameter": [[86, 2.0], [86, 2.0], [93, 2.5], [93, 2.5], [114, 1.2], [114, 1.2], [123, 1.0], [123, 1.0], [146, 0.4], [146, 0.4], [147, 1.1], [147, 1.1], [196, 2.48], [196, 2.48], [200, 1.93], [200, 1.93], [251, 0.8], [251, 0.8], [252, 0.78], [252, 0.78], [349, -0.1], [349, -0.1], [357, 0.14], [357, 0.14], [387, 0.06], [387, 0.06], [388, 0.04], [388, 0.04], [394, 0.21], [394, 0.21], [399, 0.37], [399, 0.37], [442, 0.12], [442, 0.12], [444, 0.16], [444, 0.16], [688, 0.12], [688, 0.12], [689, 0.12], [689, 0.12], [956, 0.1], [956, 0.1], [956, 0.1], [956, 0.1], [1028, 0.04], [1028, 0.04], [1028, 0.04], [1028, 0.04]]}]}, "measured": ["The measured heat capacity is 18.75 J/(K·mol of atoms), at 298 K (quoted by the CRC Handbook of Chemistry and Physics, 2000).", "Measured: density 4.696 g/cm³ (299 K).", "Measured: density 4.72 g/cm³ (molybdite, calculated from X-ray cell).", "Measured: density 4.69 g/cm³ (298 K).", "Measured: heat capacity 17.92 cal/(mol K), or 18.74 J/(K·mol of atoms) (298 K).", "Measured: heat capacity 75.14 J/(mol K).", "Measured: volume 12.68 Å³/atom (diffraction).", "Measured: volume 12.69 Å³/atom (diffraction)."], "structure": {"cell": {"a": 13.767, "b": 3.677, "c": 3.906}, "sites": [["Mo", "4c", 0.105, 0.25, 0.0779], ["O", "4c", 0.0889, 0.25, 0.5206], ["O", "4c", 0.2256, 0.25, 0.0345], ["O", "4c", 0.4338, 0.25, 0.4999]], "relaxed_in": "r²SCAN+rVV10", "starting_structure": "a measured one from the Crystallography Open Database"}, "ground_state": {"method": "r²SCAN+rVV10", "program": "dft", "energy_above_hull_meV_per_atom": 24, "magnetic_order": "none"}, "notes_on_the_results": {"notes": ["As a check, a set that samples the zone more coarsely (the 5 distinct wavevectors of a superlattice 10.7 Å across, in supercells of up to 64 atoms) gives a mean coefficient of 16.5 × 10⁻⁶/K and a mean Grüneisen parameter of 0.77. Along an axis the two sets' coefficients differ by up to 1.3 × 10⁻⁶/K.", "By 500 K its length along an axis has changed by over 1.7%, beyond which this first-order theory isn't trusted. At face value, and if the crystal stays solid, its mean coefficients in 10⁻⁶/K are 16.7 at 500 K, 17.0 at 700 K, 17.1 at 1000 K, 17.2 at 1300 K and an average of 16.8 from 300 to 1000 K, none of which is counted as a result.", "The full quasi-harmonic approximation, which lets the crystal soften as it swells, gives 20.9 × 10⁻⁶/K, which differs by over 15%, and so isn't counted as a result. In our test on alkali halides it was 30 to 60% above measurement in PBEsol, and 10 to 25% in r²SCAN, while the first-order value was within 10% in both. Here the full approximation takes each frequency as a straight line in the strain. In our test on seven cubic crystals, a fifth to a third of its rise over the first-order value came from that simplification.", "In the coarser set of wavevectors, the Grüneisen parameters of the groups of modes differ by up to 0.07, and their mean frequencies by up to 1%.", "Modes with a negative Grüneisen parameter cancel under 1% of what the rest adds to the mean coefficient. In the coarser set that share is 0%.", "The bulk modulus changes far more steeply with the volume than a crystal's usually does. So only the static one is counted as a result, and the coefficients, which are divided by that at 0 K, are less sure.", "In DFT the crystal has no imaginary mode at the wavevectors that were calculated for these numbers, at the volume that it has at rest. It is stable throughout the zone in the learned potentials PET-OMAD and PET-MAD, on structures that the potentials relaxed and DFT didn't.", "A separate calculation of its harmonic spectrum, by frozen waves, found no imaginary mode at its own wavevectors.", "The remaining notes are on the crystal's structure and ground state.", "The crystal lies 24 meV per atom above another structure of this formula, in space group P2_1/c."]}, "run_times": {"this_property": ["The learned potential PET-OMAD, relaxation, and quasi-harmonic phonons in supercells (16-atom unit cell): 2.9 min on 4 vCPUs (AMD EPYC).", "The learned potential PET-MAD, relaxation, and quasi-harmonic phonons in supercells (16-atom unit cell): 3.8 min on 4 vCPUs (AMD EPYC).", "The learned potential PET-OMat, relaxation (16 atoms): 10 s on 4 vCPUs (AMD EPYC).", "r²SCAN+rVV10 single point, 32 runs (16 atoms, 112 k-points): 8 to 18 s each on 4 vCPUs (AMD EPYC), summing to 5.5 min.", "r²SCAN+rVV10 single point, 528 runs: from 7 s (16 atoms, 112 k-points) to 2.3 min (64 atoms, 32 k-points, 525 eV cutoff) on 16 vCPUs, summing to 4.8 h.", "Together these used 78 vCPU-hours."]}}